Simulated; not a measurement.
{"formula": "Sc4MgIn5", "space_group": "P4/mmm", "property": "electric field gradients and quadrupole couplings", "method": {"name": "r²SCAN", "program": "dft", "known_error": "In our tests on 74 crystals, none a known magnet or with a U, 83 quadrupole couplings lay typically 10% from the measured ones, but small ones can be far off, and in four salts with nearly degenerate d orbitals Fe's Mössbauer splittings were mostly 1.6 to 3 times too large."}, "notes": ["The gradients are for atoms at rest. Vzz is the tensor's principal value of largest size. A coupling is the size of eQVzz/h, for the isotope's tabulated quadrupole moment Q (Stone, IAEA, INDC(NDS)-0833, 2021). A site's number counts its element's sites in the structure's order.", "Spin–orbit coupling is left out, which can move the gradients at and beside In. In our tests it moved some heavy elements' by next to nothing, and Bi's in Bi₂Se₃ by over half.", "The gradients are those of the magnetic state, whose order, uneven filling of the orbitals or slight distortion can give a site a gradient or an asymmetry that the structure's symmetry forbids. Where it makes a site's atoms differ, the largest is given. An NQR line leaves out the hyperfine field of that order, which would split it.", "The remaining notes are on the crystal's structure and ground state.", "r²SCAN can give a metal moments that are too large, or that the real one lacks, and can choose the wrong order."], "caution": "Some of these results are doubtful; see the notes after them.", "values": {"sites": {"Sc1": {"Vzz_1e21_V_per_m2": 1.59, "asymmetry": 0.0, "isotope": "45Sc", "quadrupole_coupling_size_MHz": 8.44, "highest_NQR_line_MHz": 1.81}, "Sc2": {"Vzz_1e21_V_per_m2": 1.14, "asymmetry": 0.0, "isotope": "45Sc", "quadrupole_coupling_size_MHz": 6.06, "highest_NQR_line_MHz": 1.3}, "Mg": {"Vzz_1e21_V_per_m2": -0.01}, "In1": {"Vzz_1e21_V_per_m2": -13.4, "asymmetry": 0.0, "Vzz_axis": "along c", "isotope": "115In", "quadrupole_coupling_size_MHz": 249, "highest_NQR_line_MHz": 41.5}, "In2": {"Vzz_1e21_V_per_m2": -8.38, "asymmetry": 0.0, "Vzz_axis": "along c", "isotope": "115In", "quadrupole_coupling_size_MHz": 156, "highest_NQR_line_MHz": 26.1}, "In3": {"Vzz_1e21_V_per_m2": -13.6, "asymmetry": 0.0, "Vzz_axis": "along c", "isotope": "115In", "quadrupole_coupling_size_MHz": 254, "highest_NQR_line_MHz": 42.3}}}, "structure": {"cell": {"a": 3.199, "c": 21.822}, "sites": [["Sc", "2g", 0, 0, 0.2008], ["Sc", "2g", 0, 0, 0.4004], ["Mg", "1a", 0, 0, 0], ["In", "1d", 0.5, 0.5, 0.5], ["In", "2h", 0.5, 0.5, 0.1003], ["In", "2h", 0.5, 0.5, 0.3004]], "relaxed_in": "r²SCAN", "starting_structure": "a calculated one from the Alexandria database"}, "ground_state": {"method": "r²SCAN", "program": "dft", "energy_above_hull_meV_per_atom": 51, "magnetic_order": "antiferromagnetic", "kind_of_order_is_decided_in_this_method": false}, "notes_on_the_results": {"notes": ["By Löwdin's projections, In1's p orbital along the axis of Vzz holds 1.04 electrons, and the two across it 0.76 each on average; In2's p orbital along the axis of Vzz holds 1.10 electrons, and the two across it 0.80 each on average; In3's p orbital along the axis of Vzz holds 1.04 electrons, and the two across it 0.76 each on average. These counts move charge from anions to cations, so they compare only between sites with like neighbours, and to about 0.03 electron. In our tests such counts followed large changes of a gradient, but not always those of about 10%.", "At Sc1, Sc2 and Mg, a coarser mesh of k-points may change the gradient by up to a quarter, or by 0.04 × 10²¹ V/m² where it is small.", "At Mg the asymmetry comes out as 0.00, and 25Mg's coupling and highest NQR line as 0.055 and 0.017 MHz. Only Vzz is given as a value, and it shows only that the gradient is near zero, since in a metal so small a one may be mostly the k-mesh's noise.", "The remaining notes are on the crystal's structure and ground state.", "The magnetic order is undecided, since the lowest states are too close to rank with confidence."]}, "run_times": {"this_property": ["r²SCAN single point with electric field gradients, 2 runs (10 atoms, spin-polarised): 61 s (784 k-points) and 98 s (1,764 k-points) on 16 vCPUs (AMD EPYC).", "r²SCAN single point (10 atoms, 484 k-points, spin-polarised): 44 s on 16 vCPUs (AMD EPYC).", "Together these used 54 vCPU-minutes."]}}